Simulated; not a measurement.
{"series": "A radical breaks one of a surface atom's bonds (the etchant: H; the surface: Si₀.₅Ge₀.₅(100)-(2×1), with one X on each dimer atom; the site: atom 55, (*Si)₂SiX₂; the bond: to *Si (a back bond); the atom's end groups: X₂; the atom's bonds to the solid: 2; the atom that the radical attacks: the reacting one; the earlier steps: 1 × X₂)", "what_changes": "the halogen X", "about": "These values are gathered from the members' own records, and the series may have further members that aren't given here. A pair of members is compared in the methods that have both. The methods disagree on it if two put it in opposite orders, each by more than any stated margin, and it's otherwise too close to tell if one is within that margin. Signs are counted likewise. A percentage is null where the mean size is within the margin. Agreement between methods doesn't show that they're right.", "quantities": [{"quantity": "the reaction energy, in eV", "methods_and_checks": [{"for": ["F"], "about": "Plane-wave PAW DFT on slabs in VASP 6.6.1, with no zero-point terms. A learned potential proposed the structures, r²SCAN+rVV10 converged them, and any other method is a single point on those. For five abstractions of H from silanes and germane by H or Br atoms in the gas, whose measured activation energies are 0.03 to 0.22 eV, r²SCAN+rVV10 and HSE06-D3(BJ) gave no barrier, and CCSD(T) on r²SCAN+rVV10's paths was 67% too low, so all missed our mark. The highest step of one atom's removal didn't predict the measured activation energies of eight whole etches of Si and SiO₂, and missed our mark. Three of those, all by halogens or their atoms, had a stage for which no path to a stable product was found, and the other five were off by 0.8 eV on average (about 80%). These checks, and any counts of repeated searches, are from calculations in our DFT code, another code. The quickest 26 of 28 steps that were searched afresh in both codes had the same sort of outcome, though in one a search found only a part of the path. Their r²SCAN+rVV10 barriers and other energies differed by a mean 0.018 eV (under 2%), and by at most 0.05 eV but for two reaction energies (0.13 and 0.28 eV), whose searches probably found different products. The other 2 weren't compared. RPBE has no dispersion term, so can put a state that dispersion binds, as it does a large adsorbed molecule, far too high. The methods' agreement is therefore also counted without it. A value “on a cluster” is a hybrid's on the slab, corrected to the named method on a cluster that is cut from it, and so isn't independent of that hybrid's."}, {"for": ["Cl"], "about": "Plane-wave PAW DFT on slabs in VASP 6.6.1, with no zero-point terms. A learned potential proposed the structures, r²SCAN+rVV10 converged them, and any other method is a single point on those. For five abstractions of H from silanes and germane by H or Br atoms in the gas, whose measured activation energies are 0.03 to 0.22 eV, r²SCAN+rVV10 and HSE06-D3(BJ) gave no barrier, and CCSD(T) on r²SCAN+rVV10's paths was 67% too low, so all missed our mark. The highest step of one atom's removal didn't predict the measured activation energies of eight whole etches of Si and SiO₂, and missed our mark. Three of those, all by halogens or their atoms, had a stage for which no path to a stable product was found, and the other five were off by 0.8 eV on average (about 80%). These checks, and any counts of repeated searches, are from calculations in our DFT code, another code. The quickest 26 of 28 steps that were searched afresh in both codes had the same sort of outcome, though in one a search found only a part of the path. Their r²SCAN+rVV10 barriers and other energies differed by a mean 0.018 eV (under 2%), and by at most 0.05 eV but for two reaction energies (0.13 and 0.28 eV), whose searches probably found different products. The other 2 weren't compared. RPBE has no dispersion term, so can put a state that dispersion binds, as it does a large adsorbed molecule, far too high. The methods' agreement is therefore also counted without it."}], "members": [{"member": "F", "note": "Its own record lists a doubt. It's to the lowest product found. The path's own is -1.29 eV in r²SCAN+rVV10.", "r²SCAN+rVV10": -1.36, "HSE06-D3(BJ)": -1.26, "rev-vdW-DF2": -1.47, "RPBE": -1.32}, {"member": "Cl", "note": "Its own record lists a doubt. A search for the etchant's first reaction there has a record of its own. Its layer is crowded, and the value includes that strain or its relief.", "r²SCAN+rVV10": -2.13, "HSE06-D3(BJ)": -2.03, "rev-vdW-DF2": -2.0, "RPBE": -1.81}], "agreement": {"margin": 0.03, "all methods but RPBE": {"on_each_member's_sign": {"agree": 2, "disagree": 0}, "on_each_pair's_order": {"agree": 1, "disagree": 0}}, "all methods": {"on_each_member's_sign": {"agree": 2, "disagree": 0}, "on_each_pair's_order": {"agree": 1, "disagree": 0}}, "HSE06-D3(BJ) against r²SCAN+rVV10": {"on_each_member's_sign": {"agree": 2, "disagree": 0}, "on_each_pair's_order": {"agree": 1, "disagree": 0}, "mean_difference": 0.1, "mean_absolute_difference_as_percent_of_the_mean_size": 5.7, "mean_absolute_difference_in_changes_between_members_as_percent_of_their_mean_size": 0.0}, "rev-vdW-DF2 against r²SCAN+rVV10": {"on_each_member's_sign": {"agree": 2, "disagree": 0}, "on_each_pair's_order": {"agree": 1, "disagree": 0}, "mean_difference": 0.01, "mean_absolute_difference_as_percent_of_the_mean_size": 6.9, "mean_absolute_difference_in_changes_between_members_as_percent_of_their_mean_size": 31.2}, "RPBE against r²SCAN+rVV10": {"on_each_member's_sign": {"agree": 2, "disagree": 0}, "on_each_pair's_order": {"agree": 1, "disagree": 0}, "mean_difference": 0.18, "mean_absolute_difference_as_percent_of_the_mean_size": 10.3, "mean_absolute_difference_in_changes_between_members_as_percent_of_their_mean_size": 36.4}}}]}